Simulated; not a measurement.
{"formula": "Yb4Os7Ge6", "space_group": "Im-3m", "property": "magnetic moments under pressure", "method": {"name": "r²SCAN, from cells of slightly less and more volume with the shape and atoms relaxed, at 0 K", "program": "dft", "known_error": "In our tests of r²SCAN on three strongly magnetic metals, the net moment's fall with pressure was within 12% of the measured one in two of them, but three times too small in YFe₂, and in 29 crystals whose d ln m/d ln V was 1 or more, another meta-GGA found no magnetic order in half, and typically differed by a factor of two in the rest."}, "notes": ["The values leave out spin–orbit coupling.", "The remaining notes are on the crystal's structure and ground state.", "r²SCAN binds trivalent Yb too weakly, by about 0.6 eV for each Yb atom beyond its usual error, and divalent YbCl₂ by 0.4, in our tests against measurement. It also puts Yb's filled 4f levels too high, which narrows the gap of a compound of divalent Yb or closes it.", "r²SCAN can give a metal moments that are too large, or that the real one lacks, and can choose the wrong order."], "caution": "The crystal's structure or ground state is in some doubt; see the notes after the results.", "structure": {"cell": {"a": 8.271}, "sites": [["Yb", "8c", 0.25, 0.25, 0.25], ["Os", "2a", 0, 0, 0], ["Os", "12d", 0.25, 0, 0.5], ["Ge", "12e", 0.3097, 0, 0]], "relaxed_in": "r²SCAN", "starting_structure": "a calculated one from the Materials Project"}, "values": {"log_moment_slope_with_log_volume": 0.27, "hydrostatic_bulk_modulus_GPa": 178}, "ground_state": {"method": "r²SCAN", "program": "dft", "energy_above_hull_meV_per_atom": 71, "magnetic_order": "antiferromagnetic"}, "notes_on_the_results": {"notes": ["With 2% less and more volume (steps of 0.02 in ln V), and the shape and atoms relaxed, in the same magnetic order, the pressure changes by +3.73 and −3.39 GPa, which is a bulk modulus of 178 GPa.", "The integral of the spin density's size, which is 0.12 μB per atom, changes by −0.62% when squeezed and by +0.45% when stretched, so d ln m/d ln V is 0.27.", "The remaining notes are on the crystal's structure and ground state.", "Spin–orbit coupling takes the ground state's density of states at the Fermi level from 0.77 to 1.12 per eV per atom. So large a change may come from a sharp peak, and is then unreliable."]}, "run_times": {"this_property": ["r²SCAN relaxation in a fixed cell, 5 runs (34 atoms, 256 k-points, spin-polarised): from 4.6 min (1 step) to 13 min (4 steps) on 16 vCPUs (AMD EPYC), summing to 43 min."]}}